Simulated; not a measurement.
{"formula": "Tl3Mg2Br7", "space_group": "Cmmm", "property": "refractive index and optical absorption", "method": {"name": "r²SCAN+rVV10 by independent particles, moved to HSE06's gap, without excitons, local fields, phonons or spin–orbit coupling", "program": "dft", "known_error": "In our tests on 54 crystals with direct gaps over 1.2 eV, it missed the refractive index measured below the gap by 3% on average, while Abbe numbers were about a quarter too high, and absorption near the edge was often only half the measured."}, "notes": ["If p, d or f levels of Tl form a band edge, spin–orbit coupling mixes them, which can brighten a weak or forbidden transition, though not one that parity forbids, and can shrink the spread between polarisations.", "The onsets share the error of HSE06's gap. In our tests on ten halides of Tl or Pb, HSE06 without spin–orbit coupling missed the measured gap by 0.3 eV on average, either way.", "In our tests on five halides of Tl or Pb, HSE06's gap with the coupling was 0.4 to 1.0 eV narrower than the measured one.", "Coordinates of k are in the reciprocal axes of the conventional cell.", "The remaining notes are on the crystal's structure and ground state.", "Without spin–orbit coupling, the gap in r²SCAN+rVV10 of a halide of Tl or Pb is typically about 10% too narrow.", "With spin–orbit coupling a gap in r²SCAN+rVV10 is usually too narrow, so it needn't be nearer the real one than the gap without."], "caution": "Some of these results are doubtful; see the notes after them.", "structure": {"cell": {"a": 5.298, "b": 26.019, "c": 5.15}, "sites": [["Tl", "2a", 0, 0, 0], ["Tl", "4i", 0, 0.1875, 0], ["Mg", "4j", 0, 0.3963, 0.5], ["Br", "2c", 0.5, 0, 0.5], ["Br", "4i", 0, 0.401, 0], ["Br", "4j", 0, 0.0983, 0.5], ["Br", "4j", 0, 0.2979, 0.5]], "relaxed_in": "r²SCAN+rVV10", "starting_structure": "a calculated one from the Alexandria database"}, "values": {"refractive_index_at_long_wavelengths": 2.04, "electronic_permittivity": 4.18, "refractive_index_at_589_nm": 2.11, "refractive_index_at_589_nm_by_polarisation": {"along a": 2.11, "along b": 2.1, "along c": 2.13}, "birefringence_at_long_wavelengths": 0.031, "birefringence_at_589_nm": 0.038, "abbe_number": 21, "onset_of_direct_absorption_at_1_per_μm_eV": 4.36, "onset_above_band_gap_eV": 0.46, "onset_of_direct_absorption_at_10_per_μm_eV": 4.74, "direct_absorption_at_589_nm_per_μm": 0, "efficiency_of_an_ideal_solar_cell_0.5_μm_thick_by_direct_absorption_percent": 0.0}, "ground_state": {"method": "r²SCAN+rVV10", "program": "dft", "energy_above_hull_meV_per_atom": 60, "magnetic_order": "none"}, "notes_on_the_results": {"notes": ["Every transition is moved up by 0.61 eV, which makes the least direct gap 4.11 eV, as in HSE06. The band gap in HSE06 is 3.91 eV, and without phonons nothing is absorbed between the two.", "The transition across r²SCAN+rVV10's least direct gap, at the zone-boundary point k = (0.5, 0.5, 0), is weak: its Kane energy 2|p|²/m is 0.38 eV, as a mean over polarisations (0.82 along a, 0.33 along b and 0.00 along c). The first transition at that point whose mean Kane energy is 1 eV or more lies 0.43 eV higher.", "Some polarisation reaches 1 per μm at 4.12 eV, and at 4.55 eV all of them do, a spread of 0.42 eV. By axis, it is first reached at 4.12 eV along a, 4.39 eV along b and 4.55 eV along c. In between, the strongest absorption falls back to 1.2 per μm, at 4.24 eV.", "Up to 11 eV, the mean ε₂, smoothed by 0.1 eV, has peaks of 6.9 at 6.4 eV and 5.6 at 9.5 eV.", "Spin–orbit coupling, which is left out, narrows the least direct gap by 0.27 eV, and may move the onsets by as much.", "The remaining notes are on the crystal's structure and ground state.", "The crystal's strongest bonds, judged by their lengths, formed layers before its relaxation, and now form a three-dimensional network."]}, "run_times": {"this_property": ["HSE06 single point with band energies (12 atoms, 20 k-points, bands at 7 k-points): 19 s on 16 vCPUs (Intel Xeon).", "r²SCAN+rVV10 single point with independent-particle optics (12 atoms, 60 k-points, 117 bands, k·p interpolation between the k-points): 71 s on 4 vCPUs (Intel Xeon).", "r²SCAN+rVV10 single point with independent-particle optics (12 atoms, 60 k-points, 1 k-point for the optics, 27 empty bands): 37 s on 4 vCPUs (Intel Xeon).", "Together these used 12 vCPU-minutes."]}}